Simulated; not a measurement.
{"formula": "VPt5Ge", "space_group": "P4/mmm", "property": "optical response and colour of a metal", "method": {"name": "r²SCAN", "program": "dft", "known_error": "In our tests on 21 metals, its reflectance near 633 nm missed the measured one by 4 percentage points in the median, but by 19 to 28 in copper, TiN and AuAl₂, and in an earlier test by 38 in VN."}, "notes": ["The spectrum is that of independent particles, without local fields or spin–orbit coupling. The free electrons' damping isn't calculated, but taken as 0.1 eV. The transitions between bands are smeared by 0.1 eV, and their lifetimes, which would smooth peaks and dips, are left out.", "A reflectance is a flat surface's at normal incidence, and the colour is that of its mirror reflection in daylight. They and ε are means over polarisations. The film is free-standing and has that mean ε, and the sunlight is AM1.5G. The sphere is far smaller than the wavelength, and a value for a range is a mean over photon energy.", "These are the figures of the magnetic order that is given, and can change much with that order. The plasma energy and colour can be far off if the moments are false.", "The lowest plasmon is taken as the first energy at which ε₁ rises through zero with an ε₂ under 2, or under 5 if that zero is sharp. The strongest peak of energy loss can lie far higher. Over 8 eV ε₁ often grazes zero, so the plasmon can be many eV wide, and another zero could have counted. Its energy hasn't been tested against measurement.", "The remaining notes are on the crystal's structure and ground state.", "r²SCAN can give a metal moments that are too large, or that the real one lacks, and can choose the wrong order."], "caution": "The crystal's structure or ground state is in some doubt; see the notes after the results.", "values": {"unscreened_plasma_energy_of_free_electrons_eV": 3.79, "least_unscreened_plasma_energy_over_polarisations_eV": 2.78, "polarisation_of_plasmon_and_onset": "across c", "lowest_plasmon_eV": 22.97, "interband_onset_eV": null, "reflectance_percent": {"450 nm": 63, "550 nm": 63, "633 nm": 59, "650 nm": 59}, "permittivity_at_633_nm": {"ε1": 13, "ε2": 37}, "interband_ε2": {"0.5 eV": 31, "0.75 eV": 31, "1 eV": 27, "1.25 eV": 29, "1.5 eV": 32, "2 eV": 37, "3 eV": 25, "5 eV": 7.6}, "colour_CIELAB": {"L*": 83, "a*": -1, "b*": -1, "C*": 2}, "sunlight_absorbed_by_an_opaque_piece_percent": 40, "daylight_through_a_10_nm_film_percent": 10, "width_of_hyperbolic_range_eV": 0.0, "absorption_of_a_small_sphere_in_water_um2_per_um3": {"400 to 700 nm": 7.9, "700 to 1350 nm": 3.1}, "mean_interband_ε2_from_800_to_2500_nm": 30}, "structure": {"cell": {"a": 3.945, "c": 7.001}, "sites": [["V", "1a", 0, 0, 0], ["Pt", "1c", 0.5, 0.5, 0], ["Pt", "4i", 0, 0.5, 0.2745], ["Ge", "1d", 0.5, 0.5, 0.5]], "relaxed_in": "r²SCAN", "starting_structure": "a guess, made by putting other elements into another crystal's structure, and relaxing or resizing it with learned potentials"}, "ground_state": {"method": "r²SCAN", "program": "dft", "energy_above_hull_meV_per_atom": 0, "magnetic_order": "ferromagnetic", "kind_of_order_is_decided_in_this_method": false}, "notes_on_the_results": {"notes": ["The free electrons' plasma energy is 3.79 eV (4.2 across c and 2.8 along c). The plasmon is given for light polarised across c, where the crystal conducts best. That polarisation's ε₁ first rises through zero at 0.86 eV, but with an ε₂ of 31 that is too damped to count as a plasmon. The lowest zero that is sharp, or has little loss, is the plasmon at 22.97 eV.", "Up to 8 eV, the mean ε₂ of the transitions between bands has local peaks of 34 at 0.6 eV and 41 at 2.2 eV. For light polarised across c, the ε₂ of the transitions between bands is already over 1 at 0.3 eV, the lowest energy that is looked at, so no onset is given. A clear window, in which it stays under 1 just above the plasmon, is looked for only where the plasmon lies under 5 eV.", "At 633 nm, depending on the polarisation, it reflects 58% across c and 62% along c, a contrast of 4 points.", "The absorption of a small sphere of it in water has no strong, clear peak between 0.5 and 5 eV, but rises to 70 μm² per μm³ by 5 eV. The sphere's plasmon needs ε₁ near −3.5 and a small ε₂.", "From 0.37 eV to 0.86 eV, ε₁ is negative for one polarisation and positive for another, and that is the widest of several such stretches. But to count as hyperbolic it has to be larger in size than ε₂ in both, and no such range is 0.05 eV wide. Within that stretch it comes nearest at 0.43 eV, where ε is −39 + 58i across c and 16 + 22i along c.", "The remaining notes are on the crystal's structure and ground state.", "The magnetic order is undecided, since the lowest states are too close to rank with confidence."]}, "run_times": {"this_property": ["r²SCAN single point with independent-particle optics (7 atoms, 784 k-points, 64 empty bands, k·p interpolation between the k-points, spin-polarised): 77 min on 4 vCPUs (AMD EPYC)."]}}